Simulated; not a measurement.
{"formula": "C20H10ClFN2O", "space_group": "P-1", "property": "spin–orbit splittings at the band edges", "method": {"name": "r²SCAN with spin–orbit coupling", "program": "dft", "known_error": "In our tests on 11 semiconductors with no atom heavier than tellurium, r²SCAN's split-off energies were typically 5% under the measured ones (in Carrier and Wei, arXiv:cond-mat/0403409), while its gaps are usually too narrow, and its spin splittings have had only one test against measurement (Sakano et al., arXiv:1205.3005)."}, "notes": ["The bands, and so the gap, were made self-consistent with spin–orbit coupling, with no atom moved.", "The crystal has an inversion, which with time reversal keeps every level twofold, so no band's spins are split.", "Coordinates of k are in the reciprocal axes of the conventional cell."], "caution": "The crystal's structure or ground state is in some doubt; see the notes after the results.", "structure": {"cell": {"a": 8.022, "b": 8.392, "c": 11.944, "alpha": 93.71, "beta": 101.1, "gamma": 113.2}, "sites": [["C", "2i", 0.0118, 0.3554, 0.1772], ["C", "2i", 0.0481, 0.3048, 0.077], ["C", "2i", 0.1002, 0.5282, 0.2377], ["C", "2i", 0.1684, 0.2518, 0.8354], ["C", "2i", 0.1803, 0.4333, 0.0308], ["C", "2i", 0.1946, 0.1273, 0.4464], ["C", "2i", 0.2088, 0.2391, 0.5421], ["C", "2i", 0.2282, 0.4048, 0.9271], ["C", "2i", 0.2311, 0.6536, 0.1957], ["C", "2i", 0.24, -0.0143, 0.4627], ["C", "2i", 0.2662, 0.2102, 0.654], ["C", "2i", 0.277, 0.613, 0.0916], ["C", "2i", 0.2987, 0.9557, 0.5735], ["C", "2i", 0.3113, 0.0673, 0.6687], ["C", "2i", 0.3573, 0.5453, 0.8927], ["C", "2i", 0.3916, 0.2056, 0.1958], ["C", "2i", 0.3884, 0.4966, 0.7863], ["C", "2i", 0.4215, 0.1564, 0.0921], ["C", "2i", 0.4474, 0.7153, 0.9563], ["C", "2i", 0.4847, 0.3795, 0.2595], ["H", "2i", 0.0222, 0.8301, 0.9658], ["H", "2i", 0.0601, 0.5573, 0.3154], ["H", "2i", 0.1405, 0.147, 0.3606], ["H", "2i", 0.2255, 0.8969, 0.3877], ["H", "2i", 0.3019, 0.7883, 0.2389], ["H", "2i", 0.2889, 0.1073, 0.2307], ["H", "2i", 0.3332, 0.8445, 0.5863], ["H", "2i", 0.3563, 0.0466, 0.7559], ["H", "2i", 0.35, 0.0222, 0.0482], ["H", "2i", 0.453, 0.409, 0.3405], ["O", "2i", 0.0535, 0.1018, 0.8268], ["N", "2i", 0.2726, 0.3178, 0.752], ["N", "2i", 0.406, 0.7466, 0.0566], ["Cl", "2i", 0.1456, 0.4119, 0.5205], ["F", "2i", 0.1162, 0.7627, 0.7781]], "relaxed_in": "r²SCAN+rVV10", "starting_structure": "a measured one from the Crystallography Open Database"}, "values": {"r²SCAN_gap_without_the_coupling_eV": 1.59, "r²SCAN_gap_with_the_coupling_eV": 1.59, "valence_top_at": "zone-boundary point k = (0.5, 0, −0.5)", "conduction_bottom_at": "zone-boundary point k = (0.5, 0, 0)", "valence_spin_splitting_meV": 0, "valence_spin_splitting_coefficient_α_eV_Å": 0, "conduction_spin_splitting_meV": 0, "conduction_spin_splitting_coefficient_α_eV_Å": 0}, "ground_state": {"method": "r²SCAN+rVV10", "program": "dft", "energy_above_hull_meV_per_atom": 304, "magnetic_order": "none"}, "notes_on_the_results": {"notes": ["Without the coupling, neither edge is a threefold level that lies clear of the other bands, so no split-off energy is given.", "The remaining notes are on the crystal's structure and ground state.", "Its volume ends 6% smaller than in the measured structure from which it began. The calculation leaves out thermal and zero-point expansion.", "In our tests on crystals of molecules, so narrow a gap in r²SCAN+rVV10 was typically 25 to 40% narrower than HSE06's, which may itself be too narrow."]}, "run_times": {"this_property": ["r²SCAN single point, 2 runs (70 atoms): 18 s (18 k-points) and 45 s (60 k-points) on 16 vCPUs (Intel Xeon).", "r²SCAN single point with band energies, 3 runs (70 atoms, 18 k-points): from 33 s (bands at 45 k-points) to 62 s (bands at 96 k-points) on 16 vCPUs, summing to 2.1 min.", "r²SCAN+SOC single point with band energies (70 atoms, 18 k-points, with a search for the band edges over many further k-points): 69 s on 16 vCPUs (Intel Xeon).", "Together these used 69 vCPU-minutes."]}}